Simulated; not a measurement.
{"formula": "Y3O", "space_group": "P6_322", "property": "electric field gradients and quadrupole couplings", "method": {"name": "r²SCAN", "program": "dft", "known_error": "In our tests on 74 crystals, none a known magnet or with a U, 83 quadrupole couplings lay typically 10% from the measured ones, but small ones can be far off, and in four salts with nearly degenerate d orbitals Fe's Mössbauer splittings were mostly 1.6 to 3 times too large."}, "notes": ["The gradients are for atoms at rest. Vzz is the tensor's principal value of largest size. A coupling is the size of eQVzz/h, for the isotope's tabulated quadrupole moment Q (Stone, IAEA, INDC(NDS)-0833, 2021).", "The remaining notes are on the crystal's structure and ground state.", "r²SCAN can give a metal moments that are too large, or that the real one lacks, and can choose the wrong order."], "caution": "Some of these results are doubtful; see the notes after them.", "structure": {"cell": {"a": 6.138, "c": 5.734}, "sites": [["Y", "6g", 0.3501, 0, 0], ["O", "2c", "1/3", "2/3", 0.25]], "relaxed_in": "r²SCAN", "starting_structure": "a calculated one from the Alexandria database"}, "values": {"sites": {"Y": {"Vzz_1e21_V_per_m2": -2.51, "asymmetry": 0.4}, "O": {"Vzz_1e21_V_per_m2": -0.28, "asymmetry": 0.0, "Vzz_axis": "along c", "isotope": "17O", "quadrupole_coupling_size_MHz": 0.174, "highest_NQR_line_MHz": 0.052}}}, "ground_state": {"method": "r²SCAN", "program": "dft", "energy_above_hull_meV_per_atom": 94, "magnetic_order": "antiferromagnetic"}, "notes_on_the_results": {"notes": ["By Löwdin's projections, O's p orbital along the axis of Vzz holds 1.66 electrons, and the two across it 1.66 each on average. These counts move charge from anions to cations, so they compare only between sites with like neighbours, and to about 0.03 electron. In our tests an imbalance of under 0.2 electron followed the gradient poorly.", "At Y, a coarser mesh of k-points may change the gradient by up to a quarter, or by 0.04 × 10²¹ V/m² where it is small.", "The gradients are those of the magnetic state, whose order, uneven filling of the orbitals or slight distortion can give a site a gradient or an asymmetry that the structure's symmetry forbids. Where it makes a site's atoms differ, the largest is given. Vzz runs from −0.28 to −0.23 at O. An NQR line leaves out the hyperfine field of that order, which would split it."]}, "run_times": {"this_property": ["r²SCAN single point with electric field gradients, 2 runs (16 atoms, spin-polarised): 39 s (320 k-points) and 68 s (600 k-points) on 16 vCPUs (AMD EPYC).", "r²SCAN single point (16 atoms, 320 k-points, spin-polarised): 45 s on 16 vCPUs (AMD EPYC).", "Together these used 41 vCPU-minutes."]}}